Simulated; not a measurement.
{"step": "Al(Cp)* → Al* + (Cp)*", "abbreviations": {"Cp": "cyclopentadienyl, C5H5"}, "face": "RhAl(110)", "about": "Part of a network of reactions for the thermal atomic layer deposition of RhAl on itself. The slab was cut from the crystal at rev-vdW-DF2's lattice (a = 2.990 Å), and is 6.4 Å thick, with its lowest 50% of atoms held and Al and Rh outermost. In rev-vdW-DF2 it had the lowest surface energy of 8 endings of 5 low-index faces that aren't polar, each in its smallest cell, at chemical potentials midway between those of the film's equilibria with its two neighbouring solids. In rev-vdW-DF2's tests of this slab with Cl, CO and an adatom, a finer k-mesh than the energies' moved an energy of adsorption by up to 0.04 eV (2.3%), a wider cell (where the site was the same) by 0.009 eV (0.5%), and more held layers by 0.06 eV (3.7%), where the percentages are of those energies' mean size.", "method": "Plane-wave PAW DFT in our DFT code. rev-vdW-DF2 made the structures and vibrations, from starts that learned potentials proposed, and r²SCAN+rVV10, optB88-vdW and RPBE are single points on those structures. optB88-vdW is close kin to rev-vdW-DF2, so their agreement shows little, and RPBE has no dispersion, so it binds large fragments too weakly. A star marks what is adsorbed. Each fragment is alone in its cell on a clean face, where a film that grows is crowded and rough. Energies are electronic, with no zero-point energy unless they say so. The slab is Al32Rh32, with its lowest 32 atoms held, in a cell of 1.01 nm² by 22.5 Å, with a dipole correction. Its k-mesh is 2×2 shifted for structures and 3×3 for energies, which are extrapolated from a Gaussian smearing of 0.2 eV. Each energy had a search for lower electronic states. rev-vdW-DF2's also tested for a magnet, and the other methods have spin only where it found one. Wavenumbers are with the slab held still, so by the reduced mass the stretch of a bond to one of its atoms is too low, by up to about half where that atom is much the lighter. Reactants and products are each at their lowest found, and apart, from runs that aren't among those timed here. Free molecules and solids were relaxed in rev-vdW-DF2 too, in cells and meshes of their own, and each method has one cutoff for them and the slab. Atoms count as bonded within 1.22 times the sum of their covalent radii plus 0.1 Å, and hollows of different stacking aren't told apart.", "search": "The learned potential PET-MAD began 32 scans, and refined the lowest, which it also tried at 24 other places. Another learned potential climbed from 32 copies of the lowest tops. DFT tried 2 of the lowest paths, and a lower one may exist. Moves between sites and conformers are taken to be faster than the step. One calculator jumped between all these structures, which is the likely cause of any warning on its trajectory's energy.", "known_errors": ["Against 15 barriers of small molecules on Ru, Rh, Ir and NiAl, derived from measurements (three are those of functionals that match molecular beams, one of them RPBE), the mean absolute error was 0.41 eV (46% of the mean size) in rev-vdW-DF2, 0.50 (55%) in r²SCAN+rVV10, 0.35 (39%) in optB88-vdW and 0.16 (18%) in RPBE. On average rev-vdW-DF2 put the 7 from the gas 0.56 eV (77%) too low, the 5 splittings on the surface 0.29 eV (31%) too low and the 3 recombinations 0.28 eV (22%) too high. In rev-vdW-DF2, 29 differences between them of over 0.2 eV (0.87 on average) were 58% off, and 86% had the right sign. So rev-vdW-DF2 missed our pass mark (0.2 eV and 25%, with differences under 50% off and 85% right in sign). RPBE met it. Trends between faces are barely tested. No measured case had a halogen, a precursor or a large ligand, or was on Mo or a silicide.", "In all 26 whole reactions that were checked against tabulated enthalpies (of metal halides, carbonyls and RuO₄), all four methods put the way from the gaseous precursor to the film too far uphill, by a mean 1.6 to 1.9 eV a molecule (47% to 57% of the mean size). Their spread doesn't show this error, and how it's shared among the steps is unknown.", "A random 162 steps were searched again on PET-MAD alone, about three times as hard and from another seed. In rev-vdW-DF2 its top was over 0.1 eV lower (about 14% of a typical barrier) in 24, and that much higher in 11. Only 10 of the lower ones were converged saddles that lead to the products, and those were at most 0.5 eV lower.", "As a test of the program alone, VASP made r²SCAN+rVV10 single points on the same structures for 1099 steps of smaller fragments without spin. Its barriers differed from our DFT code's by a mean 0.004 eV (0.6% of their mean size), and by at most 0.03."], "outcome": "The top is a saddle that was converged on DFT's forces, with a negative curvature along its mode. DFT relaxations from its two sides gave the structures before and after it. Those could stop at 0.05 eV/Å, so either may be a shelf and no true minimum. It's the highest point of a path of several stages, not all of which DFT followed. An earlier saddle, 0.05 eV lower in rev-vdW-DF2, changes how the reactants are bound, and this top is from a further search that began beyond it.", "top_above_the_reactants_eV": {"rev-vdW-DF2": 0.96, "r²SCAN+rVV10": 1.1, "optB88-vdW": 1.04, "RPBE": 1.59, "range": "0.63 eV, 54% of their mean size (0.14 eV without RPBE)"}, "top_above_the_free_molecule_eV": {"rev-vdW-DF2": -2.14, "r²SCAN+rVV10": -2.5, "optB88-vdW": -2.0, "RPBE": -0.82, "range": "1.68 eV, 90% of their mean size (0.50 eV without RPBE)", "signs": "agree"}, "reaction_energy_eV": {"rev-vdW-DF2": 0.65, "r²SCAN+rVV10": 0.79, "optB88-vdW": 0.75, "RPBE": 1.34, "range": "0.69 eV, 78% of their mean size (0.14 eV without RPBE)", "signs": "agree"}, "rates": {"about": "By transition-state theory, at kT/h over the highest in free energy of the top and the two sides, with no tunnelling, diffusion or count of equivalent paths. Where two fragments meet, a constant is per site, and is to be multiplied by both coverages. The adsorbate's atoms vibrate harmonically on a rigid slab, with imaginary modes and those under 50 cm⁻¹ raised to that, which understates the entropy of what is loosely bound.", "°C": [200, 300, 400], "forward": {"rev-vdW-DF2_zero_point_change_to_the_top_eV": -0.08, "rev-vdW-DF2_prefactor_over_the_top_at_300_°C_per_s": "6.6e+11", "log10_rate_constant_per_s": {"rev-vdW-DF2": [2.5, 4.1, 5.3], "r²SCAN+rVV10": [0.9, 2.8, 4.2], "optB88-vdW": [1.6, 3.4, 4.7], "RPBE": [-4.4, -1.5, 0.5], "range": [6.9, 5.6, 4.8], "range_without_RPBE": [1.6, 1.3, 1.1]}}, "backward": {"rev-vdW-DF2_zero_point_change_to_the_top_eV": -0.03, "rev-vdW-DF2_prefactor_over_the_top_at_300_°C_per_s": "3.5e+12", "log10_rate_constant_per_s": {"rev-vdW-DF2": [9.6, 10.1, 10.5], "r²SCAN+rVV10": [9.5, 10.0, 10.4], "optB88-vdW": [9.8, 10.3, 10.6], "RPBE": [10.2, 10.6, 10.9], "range": [0.7, 0.6, 0.5], "range_without_RPBE": [0.3, 0.3, 0.2]}}, "from_the_gas": {"about": "Of an ideal gas that is trapped at every collision, and then either leaves or takes this step, on 15 sites a nm².", "collisions_per_site_and_s_at_10_Pa": [8400.0, 7600.0, 7100.0], "log10_chance_per_collision": {"rev-vdW-DF2": [0.0, 0.0, 0.0], "r²SCAN+rVV10": [0.0, 0.0, 0.0], "optB88-vdW": [0.0, 0.0, 0.0], "RPBE": [0.0, 0.0, 0.0], "range": [0.0, 0.0, 0.0], "range_without_RPBE": [0.0, 0.0, 0.0]}}}, "in_rev-vdW-DF2": {"apart": {"Al(Cp)*": "Al to 2 Al and 2 Rh", "Al*": "Al to 2 Al and 2 Rh", "(Cp)*": "C to 1 Rh (×3)"}, "along_the_path": {"before": {"eV_against_the_top_on_the_structures_mesh": -0.26, "parting_Al1–C6_Å": 2.1, "bonded": "Al to 1 Al and 2 Rh; C to 1 Rh (×4)"}, "top": {"eV_against_the_top_on_the_structures_mesh": 0.0, "parting_Al1–C6_Å": 2.56, "bonded": "Al to 2 Al and 2 Rh; C to 1 Rh (×3)"}, "after": {"eV_against_the_top_on_the_structures_mesh": -0.06, "parting_Al1–C6_Å": 3.15, "bonded": "Al to 2 Al and 2 Rh; C to 1 Al and 1 Rh; C to 1 Rh (×2)"}}, "at_the_top": {"bonds_to_the_slab_Å": {"Al1–Rh(s)": [2.38, 2.41], "Al1–Al(s)": [2.71, 3.0], "C2–Rh(s)": [2.31], "C4–Rh(s)": [2.53], "C10–Rh(s)": [2.32]}, "own_bonds_Å": {"C2–C4": 1.43, "C4–C6": 1.45, "C6–C8": 1.41, "C2–C10": 1.48, "C8–C10": 1.43}, "bader_charge_e": 0.71, "bader_charges_e": {"Al1": 1.17, "C2": -0.14, "C4": -0.1, "C6": -0.25, "C8": -0.06, "C10": -0.11}, "work_function_eV": {"clean": 5.05, "with_it": 4.1}, "d_band_centre_of_the_bonded_atoms_when_clean_eV": -1.61, "largest_move_of_a_slab_atom_Å": 0.23, "wavenumbers_cm-1": "81i 82 97 109 138 205 231 279 310 568 577 623 698 760 773 806 846 857 946 972 1026 1039 1056 1223 1290 1303 1360 1399 3045 3046 3081 3109 3125", "structure_Å": "Al1 0.00 0.00 1.73; C2 -3.91 2.16 2.06; H3 -4.95 2.44 2.27; C4 -3.39 0.88 2.42; H5 -4.01 0.02 2.68; C6 -2.03 1.06 2.87; H7 -1.54 0.37 3.57; C8 -1.71 2.43 2.74; H9 -0.77 2.90 3.04; C10 -2.81 3.13 2.18; H11 -2.99 4.18 2.43; Al(s) -1.51 1.14 -0.22; Al(s) 2.01 -1.36 -0.03; Rh(s) -0.63 -1.34 -0.14; Rh(s) 1.09 1.11 -0.12; Rh(s) -4.03 1.15 -0.02; Rh(s) -2.37 3.53 -0.06"}}, "notes": ["No barrier was sought between the gas and its adsorbed state."], "run_times": ["a search for a fragment's poses with the learned potential PET-MAD (75 atoms): 710 s on 16 vCPUs (Intel Xeon).", "a search for a step's saddles with the learned potential PET-MAD, 2 runs (75 atoms): 1,655 to 1,811 s each on 16 vCPUs (Intel Xeon).", "rev-vdW-DF2 search for a saddle and its ends in our DFT code, with the learned potential PET-MAD choosing the steps, 4 runs (75 atoms): 89 to 1,112 s each on 16 vCPUs (AMD EPYC, Intel Xeon).", "rev-vdW-DF2 relaxation of a slab in our DFT code (64 atoms): 21 s on 16 vCPUs (AMD EPYC).", "rev-vdW-DF2 single point on a slab in our DFT code, with a search for lower electronic states, 3 runs (64 to 75 atoms): 12 to 610 s each on 16 vCPUs (AMD EPYC, Intel Xeon).", "r²SCAN+rVV10 single point on a slab in our DFT code, with a search for lower electronic states, 2 runs (64 to 75 atoms): 55 to 75 s each on 16 vCPUs (AMD EPYC).", "optB88-vdW single point on a slab in our DFT code, with a search for lower electronic states, 2 runs (64 to 75 atoms): 19 to 72 s each on 16 vCPUs (AMD EPYC, Intel Xeon).", "RPBE single point on a slab in our DFT code, with a search for lower electronic states, 2 runs (64 to 75 atoms): 16 to 22 s each on 16 vCPUs (AMD EPYC).", "searches for saddles and their ends with a learned potential, and not DFT (75 atoms): 42 s on one shared H100.", "rev-vdW-DF2 force constants of an adsorbate by finite differences in our DFT code, 2 runs (75 atoms): 317 to 766 s each on 16 vCPUs (AMD EPYC, Intel Xeon)."]}